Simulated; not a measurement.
{"formula": "Sc2Pd6B", "space_group": "R-3m", "property": "Bader charges", "method": {"name": "r²SCAN, with Bader's analysis of the density", "program": "our DFT code", "known_error": "In our tests on over 100 crystals, our DFT code's and VASP's mean charges of an element differed by 0.01 e in the median, and by about 0.3 e at most, in perchlorates, where our DFT code's match a calculation with all the electrons."}, "notes": ["A Bader charge is not an oxidation state: in a salt it's usually smaller, and in an alloy it also counts how the atoms share the space.", "Our own script averages the atoms' charges, and gives any maximum of the density on a bond between two like atoms of a non-metal or metalloid to those atoms.", "Electrons between the atoms, as in an electride, count as an atom's unless the density has a maximum there."], "values": {"mean_charges_e": {"Sc": 1.7, "Pd": -0.61, "B": 0.24}, "mean_basin_volumes_Å3": {"Sc": 10.4, "Pd": 18.0, "B": 6.1}}, "structure": {"cell": {"a": 5.66, "c": 14.577}, "sites": [["Sc", "6c", 0, 0, 0.2523], ["Pd", "18h", 0.1638, 0.8362, 0.5795], ["B", "3a", 0, 0, 0]], "relaxed_in": "r²SCAN", "starting_structure": "a calculated one from the Alexandria database"}, "ground_state": {"method": "r²SCAN", "program": "our DFT code", "energy_above_hull_meV_per_atom": 0, "magnetic_order": "none"}, "run_times": {"this_property": ["Our DFT code, r²SCAN single point with Bader charges (9 atoms, 9×9×9 k-mesh): 33 s on 4 vCPUs (AMD EPYC)."]}}